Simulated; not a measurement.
{"material": "amorphous Fe₈₁B₁₀Co₉", "nominal_atomic_percent": {"B": 10.0, "Co": 9.0, "Fe": 81.0}, "how_its_cells_were_made": "The learned potential PET-OMat-S 1.0 cooled 4 melts of about 100 atoms (starting temperature 2800 to 3100 K) at 77 to 84 K/ps, with its pressure corrected to DFT's, to 45% of their starting temperature, and then to 300 K in a few ps. VASP, in r²SCAN at one k-point, with collinear spin from a ferromagnetic start, then relaxed each glass's atoms and volume at 0 K. So fast a quench leaves more disorder than a real glass has, and the composition may really crystallise or unmix.", "cell": "Number 4 of 4. One cell's values scatter about the glass's.", "atoms_in_the_cell": {"B": 11, "Co": 9, "Fe": 83}, "structure": {"method": "A learned potential's quench, relaxed in r²SCAN by VASP.", "cubic_cell_side_angstrom": 10.513, "positions_angstrom": {"B": [[2.64, 2.51, 9.95], [0.7, 9.44, 6.3], [6.18, 6.57, 7.03], [3.34, 10.02, 0.74], [7.03, 7.59, 2.38], [0.26, 9.37, 9.44], [3.33, 0.1, 4.73], [3.27, 5.06, 5.52], [2.07, 3.4, 2.62], [5.58, 1.67, 6.86], [9.47, 2.94, 2.21]], "Co": [[9.98, 4.37, 0.51], [7.77, 10.28, 4.62], [4.68, 0.15, 7.77], [2.23, 5.92, 7.21], [7.67, 0.25, 0.68], [2.24, 1.43, 3.59], [8.91, 9.2, 6.5], [9.34, 4.01, 8.81], [4.19, 8.7, 4.85]], "Fe": [[2.64, 7.08, 5.17], [6.88, 4.88, 5.8], [8.87, 3.75, 6.38], [2.28, 1.44, 8.05], [1.79, 0.38, 10.11], [4.43, 7.81, 7.27], [8.31, 6.8, 6.27], [7.09, 6.06, 3.74], [7.2, 8.1, 8.02], [1.95, 4.12, 8.76], [0.2, 0.13, 7.89], [2.42, 3.49, 6.51], [10.07, 9.68, 4.48], [8.56, 9.93, 9.13], [6.19, 9.36, 3.1], [1.63, 10.42, 1.97], [2.06, 4.24, 0.69], [0.4, 2.32, 9.61], [4.6, 5.14, 7.67], [8.63, 2.31, 0.32], [6.15, 5.88, 1.25], [0.53, 6.05, 9.53], [4.3, 2.75, 8.18], [0.3, 2.67, 7.15], [2.81, 9.71, 6.67], [1.8, 9.29, 4.35], [2.58, 5.51, 3.18], [3.66, 9.04, 9.3], [3.86, 10.0, 2.82], [8.48, 3.35, 4.0], [0.36, 2.83, 4.28], [9.8, 0.95, 2.96], [5.4, 0.16, 1.11], [8.56, 7.91, 4.15], [5.66, 6.7, 9.41], [9.63, 7.8, 8.26], [3.07, 6.48, 9.31], [0.74, 2.28, 1.49], [6.0, 2.6, 1.14], [9.33, 5.49, 4.59], [4.89, 1.64, 3.41], [10.34, 5.53, 7.29], [4.91, 7.13, 3.14], [6.11, 3.82, 3.6], [0.97, 6.44, 1.3], [6.48, 1.53, 9.35], [1.27, 0.89, 5.65], [8.95, 6.61, 2.04], [4.92, 6.15, 5.31], [1.49, 8.19, 8.11], [6.0, 9.56, 9.38], [6.86, 4.09, 9.91], [3.26, 1.88, 1.41], [6.74, 3.23, 7.63], [3.27, 3.43, 4.23], [8.4, 9.33, 2.28], [7.88, 4.26, 1.87], [7.08, 0.08, 7.14], [3.62, 6.21, 1.07], [0.25, 7.5, 5.9], [4.36, 4.17, 10.14], [4.97, 3.49, 5.8], [4.27, 4.1, 2.09], [0.57, 6.93, 3.67], [7.23, 8.19, 0.4], [10.1, 0.09, 0.5], [3.66, 1.55, 6.0], [1.13, 5.03, 5.18], [4.13, 1.03, 9.84], [7.63, 5.51, 8.1], [0.11, 8.7, 2.26], [8.38, 6.07, 10.25], [7.03, 2.13, 5.43], [8.71, 1.75, 8.2], [2.6, 7.96, 2.52], [9.3, 1.29, 5.69], [6.43, 8.23, 5.57], [4.73, 8.31, 0.91], [9.71, 8.09, 0.14], [0.21, 4.62, 2.72], [7.33, 1.39, 2.92], [5.47, 0.14, 5.24], [1.74, 8.47, 0.19]]}}, "density": {"method": "The volume that VASP's r²SCAN gave after the learned potential's quench.", "known_error": "Against 31 measured amorphous metals it was 3% high on average, and its root-mean-square error in a change was 9%.", "g_per_cm3": 7.55}}